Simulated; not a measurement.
{"formula": "V2CrGa", "space_group": "P4_2/mmc", "property": "magnetic ordering temperature, exchange couplings and magnons", "method": {"name": "r²SCAN linear response, with a classical Monte Carlo", "program": "The DFT code and UppASD 6.0.2"}, "notes": ["The spins are turned slightly, with all the electrons free to relax, and the energy is mapped on E = −Σ J e·e over pairs of unit vectors, so a positive J favours parallel spins.", "The model leaves out anisotropy, which can hold a collinear order against a small gain.", "The Curie–Weiss temperature is much rougher than an ordering temperature, and can have the wrong sign where couplings compete.", "A coupling's neighbours are the number of such pairs that an atom of its first site has, on average.", "The remaining notes are on the crystal's structure and ground state.", "r²SCAN puts the magnetic metals Cr, Fe and Co too low in energy beside many of their compounds, so one that has been made can seem unstable, most of all where that element is among its competing phases.", "r²SCAN can give a metal moments that are too large, or that the real one lacks, and can choose the wrong order."], "caution": "Some of these results are doubtful; see the notes after them.", "values": {"neel_temperature_K": null, "mean_field_temperature_K": null, "curie_weiss_temperature_K": -2820, "model_keeps_the_order": false, "magnon_bandwidth_meV": null, "mean_spins_with_what_they_induce_μB": {"V": 1.39, "Cr": 2.78}, "chief_couplings": [{"pair": "V–V", "distance_Å": 2.33, "neighbours": 1, "spins": "opposed", "J_meV": -98.9}, {"pair": "V–V", "distance_Å": 2.46, "neighbours": 1, "spins": "opposed", "J_meV": -82.3}, {"pair": "V–V", "distance_Å": 2.93, "neighbours": 4, "spins": "half opposed", "J_meV": {"from": -27.5, "to": -20.0}}, {"pair": "Cr–Cr", "distance_Å": 2.42, "neighbours": 2, "spins": "opposed", "J_meV": -228.1}, {"pair": "V–Cr", "distance_Å": 2.95, "neighbours": 4, "spins": "half opposed", "J_meV": {"from": -58.9, "to": -13.1}}, {"pair": "V–Cr", "distance_Å": 4.46, "neighbours": 4, "spins": "half opposed", "J_meV": {"from": -4.4, "to": 3.2}}]}, "structure": {"cell": {"a": 4.795, "c": 4.835}, "sites": [["V", "4j", 0.2433, 0, 0], ["Cr", "2f", 0.5, 0.5, 0.25], ["Ga", "2c", 0, 0.5, 0]], "relaxed_in": "r²SCAN", "starting_structure": "a calculated one from the Open Quantum Materials Database"}, "ground_state": {"method": "r²SCAN", "program": "dft", "energy_above_hull_meV_per_atom": 42, "magnetic_order": "antiferromagnetic"}, "notes_on_the_results": {"notes": ["The state that began with all its spins parallel has moments of quite other sizes and reversed spins on V, and lies 84 meV per spin above this order in r²SCAN, which is far less than spins in those directions do in the model. So its spins don't follow the model, and none of these values can be relied on.", "In this calculation it is a metal.", "All of one atom's couplings add up to: V +287, Cr +598 meV. In such a sum each counts as positive where it favours this order. The model fades them out between 12 and 24 Å, and each sum is of the faded ones, though the chief couplings are given whole. Pairs that the crystal's symmetry relates have different couplings in this order, which no Heisenberg model on a rigid lattice would give. One cause may be that the order strains the cell, so that the pairs' lengths differ from those listed by up to 0.12 Å. The couplings are therefore averaged for all but the magnons, and then add up to: V +203, Cr +458 meV. In the model, parallel spins lie 474 meV per spin above this order, with the structure held.", "Cooled in UppASD, the model ends in another collinear order, 7.2 meV per spin below this order. That gain is 4.8% of the cooled state's energy. In that state the V–Cr pairs at 2.95 Å that are opposed in this order have a mean cosine of 0.00, and the V–Cr pairs at 2.95 Å that are parallel in this order have a mean cosine of 0.00.", "In a classical Monte Carlo (UppASD) the cooled state orders at 454 K, against 1870 K in mean field. Since that state isn't the collinear order that was calculated, neither of its temperatures is given as a value. Couplings from small turns may not hold so far from the calculated order, so they suggest only that turning some spins would lower it.", "The response is on a k-mesh of 864 points, with a smearing of 0.1 eV.", "A metal's distant couplings converge slowly. In our test on 142 metals of up to 16 atoms, by the force theorem, a k-mesh 1.5 times as fine, with the couplings faded out by 36 Å, changed the mean-field temperature by a median 1%. It changed those stiffnesses and magnon speeds that we would give as values by a median 3%, and one in ten by over 14%, and it reversed the order's stability against small turns in 9 of the metals.", "The remaining notes are on the crystal's structure and ground state.", "In its magnetic order, a distortion strains the crystal by up to 0.4% and shifts atoms by up to 0.06 Å, which is averaged out in the structure that is given."]}, "run_times": {"this_property": ["r²SCAN single point (8 atoms, 128 k-points, spin-polarised, light settings): 22 s on 4 vCPUs (Intel Xeon).", "r²SCAN single point with exchange couplings (8 atoms, 864 k-points, spin-polarised): 11 min on 16 vCPUs (Intel Xeon).", "UppASD, classical Heisenberg Monte Carlo temperature scan with the model's ground state and spin waves (6 spins and 9,292 couplings per cell, supercells of some thousands of spins): 13 min on 4 vCPUs (AMD EPYC).", "Together these used 3.8 vCPU-hours."]}}